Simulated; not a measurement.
{"formula": "Cs2LiNiCl6", "space_group": "P-3m1", "property": "relaxed structure and formation energy", "method": {"name": "r²SCAN+U+rVV10 (U = 2.4 eV on Ni)", "program": "dft", "known_error": "On oxides and halides with a U in our tests, it missed measured formation enthalpies by 0.03 eV per atom and volumes by 2% on average. Its competing phases and elements may have used any of our builds. Put on one zero, their energies agreed within 0.13 meV per atom in nine of ten, but about one magnetic run in fifty ended in another state."}, "notes": ["A learned potential took the relaxation's first steps, and DFT finished it. No distortion of lower symmetry was looked for, except any that an order of spins or orbitals brings, so the crystal may be unstable against one.", "The hull is built from a list of measured and predicted phases of these elements, in the same method. Most of those were relaxed by a learned potential and then loosely by DFT, which in a few left the potential's cell as it was.", "The energies of the metals with a U, and of O₂, F₂ and Cl₂, each have a shift that is fitted to measured formation enthalpies.", "The states at the Fermi level are averaged over about 0.1 eV.", "The formation energy is relative to bcc Cs, bcc Li, Ni's fitted energy and Cl₂'s fitted energy.", "Our list of phases has no other structure of this formula, so none was compared.", "r²SCAN+U+rVV10 can choose the wrong magnetic order, or give one to a crystal that really has none."], "caution": "Some of these results are doubtful; see the notes after them.", "structure": {"cell": {"a": 7.034, "c": 5.975}, "sites": [["Cs", "2d", "1/3", "2/3", 0.2445], ["Li", "1a", 0, 0, 0], ["Ni", "1b", 0, 0, 0.5], ["Cl", "6i", 0.1565, 0.8435, 0.7291]], "relaxed_in": "r²SCAN+U+rVV10 (U = 2.4 eV on Ni)", "before_relaxation": {"source": "a calculated one, made by putting other elements into a structure from the Materials Project or the Crystallography Open Database and relaxing it with the learned potential PET-OMat", "space_group": "P-3m1", "cell": {"a": 7.285, "c": 6.112}, "sites": [["Cs", "2d", "1/3", "2/3", 0.2601], ["Li", "1a", 0, 0, 0], ["Ni", "1b", 0, 0, 0.5], ["Cl", "6i", 0.1495, 0.8505, 0.724]]}}, "values": {"formation_energy_eV_per_atom": -1.655, "energy_above_hull_meV_per_atom": 43, "band_gap_eV": 0.0, "states_at_fermi_level_per_eV_per_atom": 0.37, "unenhanced_sommerfeld_coefficient_mJ_per_K2_per_mol_of_atoms": 0.87, "density_g_per_cm3": 3.53, "volume_Å3_per_atom": 25.6, "magnetic_order": "ferromagnetic", "kind_of_order_is_decided_in_this_method": false, "net_moment_μB_per_formula_unit": 1.0, "dimensions_of_bonding": 3, "is_polar": false, "nearest_neighbours_Å": {"Ni–Cl": 2.35, "Li–Cl": 2.5, "Cs–Cl": 3.52}, "neighbours": {"Cs": "12 Cl (6 at 3.52, 3 at 3.61 and 3 at 3.76 Å) [CsCl₁₂ anticuboctahedron]", "Li": "6 Cl at 2.50 Å [LiCl₆ octahedron, angles 83 to 97°]", "Ni": "6 Cl at 2.35 Å [NiCl₆ octahedron]", "Cl": "1 Ni at 2.35 Å, 1 Li at 2.50 Å and 4 Cs (2 at 3.52, 1 at 3.61 and 1 at 3.76 Å)"}, "shortest_distances_of_other_pairs_Å": {"Li–Ni": 2.99}, "lowest_mixture_of_other_formulas": [{"formula": "CsNiCl3", "space_group": "P6_3/mmc", "share_of_atoms": 0.5, "formation_energy_eV_per_atom": -1.611, "structure_is_from": "the Materials Project"}, {"formula": "CsCl3", "space_group": "Pnma", "share_of_atoms": 0.2, "formation_energy_eV_per_atom": -1.248, "structure_is_by_analogy": true}, {"formula": "Cs3Li2Cl5", "space_group": "Imm2", "share_of_atoms": 0.167, "formation_energy_eV_per_atom": -2.201, "structure_is_from": "the Materials Project"}, {"formula": "LiCl", "space_group": "Fm-3m", "share_of_atoms": 0.133, "formation_energy_eV_per_atom": -2.07, "structure_is_from": "the Materials Project"}], "energy_above_that_mixture_meV_per_atom": 43}, "notes_on_the_results": {"notes": ["Through its 6 Cl, Li shares faces with 2 Ni. Through its 6 Cl, Ni shares faces with 2 Li. That count leaves out Cs.", "The magnetic order is undecided, since the lowest states are too close to rank with confidence.", "Occupations of the d shells' natural orbitals, out of 1 for each spin, with U = 2.4 eV on Ni: Ni, majority 1.00 × 3, 0.92 × 2 and minority 1.00 × 3, 0.25 × 2.", "The electrons with a U may settle in several states, and this is the lowest that a search found in this cell.", "The crystal comes out as a metal with its U, which suits insulators: a U favours moments, and an order of charges or orbitals that would open a gap can be missed."]}, "run_times": {"relaxation_and_ground_state": ["r²SCAN+U+rVV10 single point, 8 runs (10 atoms): from 12 s (36 k-points, spin-polarised, light settings) to 27 s (144 k-points, spin-polarised, light settings) on 4 vCPUs (Intel Xeon), summing to 2.4 min.", "r²SCAN+U+rVV10 single point, 10 runs (spin-polarised): from 6 s (10 atoms, 80 k-points, light settings) to 48 s (20 atoms, 240 k-points) on 16 vCPUs, summing to 3.5 min.", "r²SCAN+U+rVV10 search for the lowest filling of the orbitals, 2 runs (10 atoms, 12 k-points, spin-polarised, light settings): 16 to 24 s each on 4 vCPUs (Intel Xeon).", "r²SCAN+U+rVV10 relaxation (10 atoms, 150 k-points, spin-polarised, 5 steps): 12 s on 16 vCPUs (Intel Xeon).", "r²SCAN+U+rVV10 single point with band energies, 2 runs (10 atoms, 480 k-points, spin-polarised): 13 s (bands at 52 k-points) and 25 s (bands at 114 k-points) on 16 vCPUs.", "Together these used 81 vCPU-minutes."]}}